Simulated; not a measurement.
{"material": "amorphous Er₂Si₂O₇ on 4H-SiC", "family": "amorphous insulators on GaN and silicon carbide", "design": {"channel": "4H-SiC", "host": "Er", "guest": "Si", "share": 0.5, "nitrogen": 0}, "what": "one cell of amorphous Er₂Si₂O₇", "formula": "Er20O70Si20", "method": "Quenched from the melt with the learned potential PET-MAD, which also gave the vibrations, and relaxed with its cell in r²SCAN (our DFT code). The gap with vibrations is from one snapshot, so its difference from the gap at rest is noisy. A gap is at Γ. It passes over one filled level for every 20 anions, and up to as many empty ones that are spread over fewer than ten atoms. The optical permittivity is from r²SCAN in VASP.", "check_against_measurements": {"summary": "Barriers for holes were compared with 18 photoemission values from three groups, mostly of simple oxides on GaN. A change of insulator within one group's values was 0.63 eV off, against 1.03 eV for predicting no change, but among the metal oxides alone it was hardly better than predicting no change. Barriers for electrons failed the same check (1.6 eV off, no better than no change), and oxynitrides, the interface's own dipole and the other properties are unchecked.", "properties": {"barrier for holes": {"bar": "missed, with an error in a change of 0.63 eV, where 0.5 was allowed and predicting no change gives 1.03", "least_change_taken_as_resolved": "0.65 eV"}}, "failed": {"barrier for electrons": "an error in a change of 1.63 eV, against a bar of 0.50 and 1.60 for predicting no change"}}, "known_limit": "Against 12 measured cases on GaN and SiC, ten of this method's conduction edges were within about 0.8 eV, as often high as low. MgO's was about 3 eV too low, and that of an oxide of Al and Ti 1.5 eV too high. So a change in the barrier for electrons between insulators was no better than predicting none. Where our DFT code holds a lanthanide's 4f shell in the core, it uses pslibrary's PAW files with an added f projector. That projector was set by agreement with VASP, so a repeat in VASP isn't wholly independent.", "caveats": ["The learned potential treated Er as Y. DFT has Er with its 4f shell in the core, so the edges leave out any 4f levels.", "By our own rule, a cell is partly crystallised if its cations' strongest Bragg peak is over half a perfect crystal's. Glassy ones have 0.15 to 0.4 of it, and some lie between.", "The hybrid's gaps of these glasses can miss those of real films by about 2 eV either way. Silica's is 9.9 eV against a measured 8.9 (Afanas'ev and Stesmans, 2000), and MgO's barriers on GaN are 2.3 eV for holes and 0.1 for electrons, against a measured 1.2 and 2.8 (Supardan and colleagues, 2019)."], "quench_ps": 13.8, "partly_crystallised": false, "density_g_cm3": 5.496, "optical_permittivity_zz": 2.938, "gap_ev": {"r2scan": 4.964, "hse06": 6.051, "dielectric_dependent_pbe0": 7.684, "dielectric_dependent_pbe0_with_vibrations": 7.29}, "cations": {"Er": {"anions_around": 6.65, "median_bond_angstrom": 2.297}, "Si": {"anions_around": 4.0, "median_bond_angstrom": 1.622}}, "largest_force_left_ev_angstrom": 0.07, "structure_from_learned_potential": {"lattice_angstrom": [[11.578, 0.0, 0.0], [0.0, 11.578, 0.0], [0.0, 0.0, 11.578]], "sites_fractional": [["O", 0.3062, 0.9739, 0.8195], ["Si", 0.9257, 0.7907, 0.1296], ["O", 0.9056, 0.4522, 0.1125], ["O", 0.5923, 0.4569, 0.5222], ["O", 0.1761, 0.3911, 0.02], ["Si", 0.1963, 0.2662, 0.0815], ["Si", 0.6173, 0.2821, 0.7336], ["Si", 0.1719, 0.9796, 0.7887], ["Si", 0.734, 0.9477, 0.3821], ["O", 0.0859, 0.5189, 0.5253], ["Er", 0.1341, 0.4421, 0.8374], ["O", 0.5212, 0.3802, 0.7615], ["O", 0.0033, 0.1924, 0.3727], ["O", 0.3306, 0.2147, 0.7275], ["O", 0.8518, 0.0161, 0.4176], ["O", 0.1607, 0.8741, 0.6863], ["Er", 0.1072, 0.3394, 0.4542], ["O", 0.0595, 0.5961, 0.7437], ["O", 0.0788, 0.233, 0.1447], ["O", 0.0016, 0.8889, 0.1907], ["Er", 0.8165, 0.54, 0.7691], ["Er", 0.3973, 0.1349, 0.9087], ["Er", 0.0876, 0.0308, 0.0844], ["O", 0.9753, 0.7478, 0.0055], ["O", 0.9571, 0.9257, 0.6459], ["O", 0.7492, 0.0069, 0.7567], ["O", 0.9249, 0.6684, 0.2051], ["Er", 0.736, 0.3359, 0.5218], ["O", 0.2156, 0.74, 0.875], ["O", 0.7709, 0.808, 0.3749], ["Si", 0.6761, 0.7032, 0.365], ["Er", 0.9309, 0.6063, 0.4044], ["O", 0.7259, 0.0732, 0.9823], ["O", 0.3326, 0.7285, 0.3001], ["O", 0.4802, 0.0779, 0.0643], ["Si", 0.8436, 0.1497, 0.0024], ["O", 0.5704, 0.7306, 0.2767], ["Er", 0.6537, 0.8061, 0.753], ["O", 0.1121, 0.6512, 0.3294], ["O", 0.1279, 0.0981, 0.7245], ["Er", 0.3454, 0.481, 0.078], ["O", 0.2133, 0.0246, 0.225], ["O", 0.6304, 0.6832, 0.4954], ["O", 0.6486, 0.9533, 0.4954], ["Si", 0.5101, 0.9407, 0.5229], ["Er", 0.1683, 0.8479, 0.2824], ["Er", 0.6113, 0.9293, 0.0983], ["Er", 0.3848, 0.0909, 0.2242], ["O", 0.4991, 0.5263, 0.947], ["O", 0.3803, 0.6902, 0.0305], ["O", 0.4103, 0.2463, 0.3418], ["Si", 0.1114, 0.6223, 0.6149], ["O", 0.924, 0.1478, 0.8922], ["Er", 0.3398, 0.7892, 0.7292], ["Si", 0.4497, 0.8029, 0.3034], ["O", 0.9437, 0.4258, 0.8818], ["O", 0.4504, 0.9065, 0.2128], ["O", 0.2458, 0.6605, 0.5999], ["O", 0.4865, 0.7263, 0.828], ["O", 0.5947, 0.1713, 0.8246], ["O", 0.9623, 0.436, 0.3398], ["O", 0.7426, 0.3432, 0.728], ["O", 0.0248, 0.7281, 0.5704], ["Si", 0.2019, 0.2106, 0.6741], ["Er", 0.0673, 0.5295, 0.1835], ["O", 0.4993, 0.8776, 0.6489], ["O", 0.1146, 0.9037, 0.4568], ["O", 0.6736, 0.9881, 0.266], ["O", 0.1896, 0.4148, 0.2914], ["O", 0.3172, 0.4885, 0.8223], ["Si", 0.8545, 0.4138, 0.9878], ["O", 0.311, 0.3963, 0.4541], ["Er", 0.9174, 0.0921, 0.7176], ["Si", 0.4967, 0.6699, 0.9535], ["O", 0.6043, 0.7188, 0.0245], ["O", 0.075, 0.9539, 0.8847], ["Si", 0.884, 0.1509, 0.4308], ["O", 0.3947, 0.4789, 0.2588], ["O", 0.2271, 0.1567, 0.9985], ["O", 0.5825, 0.9406, 0.8872], ["O", 0.455, 0.8437, 0.4363], ["Si", 0.2404, 0.7297, 0.0129], ["O", 0.6472, 0.609, 0.7023], ["O", 0.2147, 0.1999, 0.5361], ["Er", 0.0062, 0.7773, 0.831], ["O", 0.309, 0.2885, 0.1667], ["Si", 0.6587, 0.5674, 0.5699], ["O", 0.2061, 0.8396, 0.0864], ["O", 0.9005, 0.1062, 0.1198], ["O", 0.8275, 0.7258, 0.7935], ["O", 0.7859, 0.233, 0.3667], ["O", 0.1186, 0.3204, 0.6985], ["Si", 0.6637, 0.0486, 0.8568], ["Er", 0.7478, 0.6254, 0.1163], ["Si", 0.3308, 0.3609, 0.3074], ["Er", 0.9111, 0.2806, 0.222], ["O", 0.1912, 0.6066, 0.065], ["Er", 0.412, 0.2365, 0.5337], ["O", 0.7873, 0.8134, 0.1124], ["O", 0.8039, 0.2858, 0.0251], ["O", 0.5951, 0.2325, 0.6049], ["O", 0.4402, 0.0567, 0.501], ["O", 0.7422, 0.5931, 0.3132], ["Si", 0.4354, 0.427, 0.8591], ["Er", 0.2706, 0.5816, 0.4054], ["O", 0.7551, 0.5083, 0.9579], ["O", 0.4095, 0.3286, 0.9544], ["Si", 0.0613, 0.8687, 0.5754], ["O", 0.8812, 0.1974, 0.5644], ["O", 0.8011, 0.5299, 0.5595]]}, "structure_after_r2scan": {"lattice_angstrom": [[11.354, 0.126, -0.21], [0.126, 11.537, -0.159], [-0.21, -0.159, 11.6]], "sites_fractional": [["O", 0.3153, 0.9797, 0.8105], ["Si", 0.9128, 0.8249, 0.1068], ["O", 0.8833, 0.4584, 0.129], ["O", 0.5974, 0.4697, 0.5128], ["O", 0.1877, 0.3775, 0.0358], ["Si", 0.1984, 0.261, 0.1104], ["Si", 0.6184, 0.279, 0.7445], ["Si", 0.1812, 0.9872, 0.7645], ["Si", 0.6953, 0.9746, 0.3739], ["O", 0.1107, 0.5049, 0.5194], ["Er", 0.1336, 0.4516, 0.8668], ["O", 0.5203, 0.3758, 0.7776], ["O", 0.998, 0.1865, 0.3753], ["O", 0.3254, 0.217, 0.7362], ["O", 0.8237, 0.0323, 0.392], ["O", 0.1734, 0.8745, 0.6688], ["Er", 0.128, 0.3224, 0.3951], ["O", 0.0597, 0.5854, 0.7427], ["O", 0.0961, 0.276, 0.202], ["O", 0.9918, 0.899, 0.1987], ["Er", 0.8273, 0.5336, 0.7769], ["Er", 0.3837, 0.1388, 0.9176], ["Er", 0.097, 0.9978, 0.0657], ["O", 0.9517, 0.871, 0.984], ["O", 0.9553, 0.8998, 0.6556], ["O", 0.7528, 0.9901, 0.7586], ["O", 0.9354, 0.6839, 0.1122], ["Er", 0.7273, 0.3316, 0.5344], ["O", 0.2115, 0.7523, 0.8653], ["O", 0.7312, 0.838, 0.3571], ["Si", 0.6822, 0.711, 0.3679], ["Er", 0.9424, 0.5846, 0.425], ["O", 0.7377, 0.0697, 0.9863], ["O", 0.3198, 0.7267, 0.3137], ["O", 0.468, 0.0649, 0.063], ["Si", 0.8516, 0.1561, 0.9921], ["O", 0.555, 0.6951, 0.3005], ["Er", 0.6566, 0.7954, 0.7627], ["O", 0.0843, 0.6562, 0.3267], ["O", 0.1278, 0.0982, 0.6931], ["Er", 0.349, 0.4747, 0.0981], ["O", 0.2238, 0.0073, 0.2249], ["O", 0.6733, 0.6923, 0.505], ["O", 0.6299, 0.9872, 0.4978], ["Si", 0.5, 0.9422, 0.532], ["Er", 0.1528, 0.85, 0.2884], ["Er", 0.6002, 0.921, 0.0881], ["Er", 0.4054, 0.0612, 0.2316], ["O", 0.5016, 0.5195, 0.9626], ["O", 0.3639, 0.6741, 0.0322], ["O", 0.4604, 0.2129, 0.3603], ["Si", 0.1254, 0.6045, 0.6225], ["O", 0.9055, 0.1615, 0.8696], ["Er", 0.3446, 0.7851, 0.7301], ["Si", 0.4437, 0.7896, 0.2996], ["O", 0.9444, 0.4321, 0.9062], ["O", 0.4488, 0.8694, 0.19], ["O", 0.2585, 0.6507, 0.6143], ["O", 0.4857, 0.7189, 0.839], ["O", 0.6004, 0.1645, 0.8271], ["O", 0.9819, 0.4327, 0.3318], ["O", 0.7429, 0.3427, 0.7351], ["O", 0.0369, 0.7107, 0.567], ["Si", 0.1918, 0.2273, 0.6824], ["Er", 0.0592, 0.5432, 0.169], ["O", 0.5065, 0.8528, 0.6398], ["O", 0.0874, 0.901, 0.4536], ["O", 0.6172, 0.0157, 0.2641], ["O", 0.2303, 0.4951, 0.2377], ["O", 0.3149, 0.4841, 0.8339], ["Si", 0.8429, 0.4192, 0.9975], ["O", 0.3229, 0.381, 0.4108], ["Er", 0.9169, 0.079, 0.7114], ["Si", 0.4889, 0.6615, 0.9635], ["O", 0.5923, 0.7187, 0.0411], ["O", 0.0845, 0.9717, 0.8592], ["Si", 0.8745, 0.1571, 0.4279], ["O", 0.4689, 0.4248, 0.2361], ["O", 0.2137, 0.1502, 0.022], ["O", 0.5898, 0.9343, 0.8897], ["O", 0.4535, 0.8729, 0.4144], ["Si", 0.2254, 0.7173, 0.9995], ["O", 0.6555, 0.6067, 0.7046], ["O", 0.2069, 0.2414, 0.5452], ["Er", 0.0039, 0.7945, 0.8247], ["O", 0.32, 0.2611, 0.1963], ["Si", 0.6737, 0.57, 0.5718], ["O", 0.1836, 0.818, 0.0862], ["O", 0.9396, 0.127, 0.0989], ["O", 0.8336, 0.7182, 0.8077], ["O", 0.786, 0.2573, 0.3689], ["O", 0.1063, 0.3199, 0.74], ["Si", 0.672, 0.0412, 0.8598], ["Er", 0.7523, 0.6345, 0.1157], ["Si", 0.4022, 0.3291, 0.3032], ["Er", 0.9054, 0.2852, 0.2217], ["O", 0.1561, 0.5969, 0.0159], ["Er", 0.4045, 0.2247, 0.5458], ["O", 0.7712, 0.8291, 0.1186], ["O", 0.7994, 0.2883, 0.0271], ["O", 0.587, 0.2372, 0.6121], ["O", 0.408, 0.0462, 0.5512], ["O", 0.7768, 0.621, 0.3114], ["Si", 0.4341, 0.4207, 0.8753], ["Er", 0.2558, 0.5779, 0.397], ["O", 0.7463, 0.5159, 0.9568], ["O", 0.4114, 0.3223, 0.9683], ["Si", 0.059, 0.8535, 0.5733], ["O", 0.8671, 0.1838, 0.5656], ["O", 0.8141, 0.5148, 0.5705]]}, "run_times": ["r²SCAN and HSE06 on the channel's crystal in our DFT code (8 atoms): 8 s on 16 vCPUs (Intel Xeon).", "melt, quench and vibrations of the glass with PET-MAD, 6 runs (110 atoms): 1,765 to 1,879 s each on 4 vCPUs (AMD EPYC).", "r²SCAN relaxation of the glass in our DFT code, 6 runs (110 atoms): 159 to 420 s each on 16 vCPUs (AMD EPYC, Intel Xeon).", "levels of the glass in our DFT code, once with HSE06 and twice with dielectric-dependent PBE0, 6 runs (110 atoms): 327 to 532 s each on 16 vCPUs (AMD EPYC, Intel Xeon).", "melt and quench of the insulator on the channel with PET-MAD, 10 runs (279 atoms): 1,216 to 1,776 s each on 16 vCPUs (AMD EPYC).", "r²SCAN relaxation of the stack in our DFT code, 10 runs (375 atoms): 235 to 571 s each on 16 vCPUs (AMD EPYC, Intel Xeon)."]}